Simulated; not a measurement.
{"formula": "Ag2CdSnSeS3", "space_group": "Cm", "property": "point defect", "of": {"defect": "Se vacancy"}, "method": {"name": "HSE06 supercell at one k-point, with the atoms held where r²SCAN+rVV10 left them after a search in PBEsol, and corrected for its size", "program": "VASP 6.6.1, with our DFT code for the band gap and the permittivities, and pydefect 0.10.1 for the correction", "known_error": "Seven anion vacancies' levels were 0.5 eV from measured ones on average."}, "notes": ["Charges from +2 to 0 were calculated, in a supercell of 48 atoms whose images lie 10.9 Å apart. There, at one mean-value k-point, away from Γ, VASP relaxed seven defect structures with PBEsol, and then, with r²SCAN+rVV10, the best at each charge that the defect held. A relaxation stops, often at its first step in the second functional, once it is predicted to gain under 4 meV more in the first or 8 meV in the second, and that gain is counted. One that runs out of steps may have up to 50 meV left. The size correction (after Kumagai and Oba) uses a static permittivity of 9.0 to 10.1 by axis, from our DFT code's perturbation theory with r²SCAN. That functional gives this crystal a direct gap of only 0.52 eV, so the permittivity is a rough one, from a coarse k-mesh that avoids the points of high symmetry.", "The remaining notes are on the crystal's structure and ground state.", "r²SCAN+rVV10 puts Cu's and Ag's filled d levels too high, so such a compound's gap is typically 0.6 to 1.1 eV too narrow, and can close."], "caution": "Some of these results are doubtful; see the notes after them.", "structure": {"cell": {"a": 8.214, "b": 8.092, "c": 7.252, "beta": 124.16}, "sites": [["Ag", "4b", 0, 0.2295, 0], ["Cd", "2a", 0.4849, 0, 0.481], ["Sn", "2a", 0.9853, 0, 0.4856], ["Se", "2a", 0.3576, 0, 0.7452], ["S", "2a", 0.8603, 0, 0.7182], ["S", "4b", 0.3681, 0.261, 0.2417]], "relaxed_in": "r²SCAN+rVV10", "starting_structure": "a calculated one from the Open Quantum Materials Database"}, "values": {"host_band_gap_eV": 1.13}, "ground_state": {"method": "r²SCAN+rVV10", "program": "our DFT code", "energy_above_hull_meV_per_atom": 23, "magnetic_order": "none"}, "notes_on_the_results": {"notes": ["VASP then ran HSE06 on two of the defect's structures and on the perfect cell, with the atoms held. Those are the states that were stable in r²SCAN or might become so, and the hybrid hasn't tested any other charge. The valence-band top is the perfect cell's highest level, moved by r²SCAN's step from its k-point to the true top, and the gap of 1.1 eV is HSE06's by our DFT code. These values leave out spin–orbit coupling, which hardly changes the ground state's gap.", "A carrier is widely spread in the hybrid. In so small a cell its exchange with itself and the size correction then make its level too deep, so that isn't settled.", "As the Fermi level rises through the gap, the defect's charge seems to go from +1 to 0. (+1/0) isn't settled, and came out 0.17 eV above the valence-band top and 0.96 eV below the conduction-band bottom. No negative state was found to be stable in the gap.", "Counting from the valence-band top, the study from r²SCAN+rVV10's energies, in the same gap, has no level in the gap.", "At a charge of +1, with one unpaired electron and 55% of the atoms' spin on one Sn and three S, its nearest Sn (at first 2.54 Å away) moves about 0.35 Å inwards, its nearest Cd (at first 2.65 Å away) moves about 0.7 Å outwards, and its 2 nearest Ag (at first 2.67 Å away) move about 0.5 Å outwards. At a charge of 0, its nearest Sn (at first 2.54 Å away) moves about 0.6 Å inwards, its nearest Cd (at first 2.65 Å away) moves about 0.55 Å outwards, and its 2 nearest Ag (at first 2.67 Å away) move about 0.5 Å outwards.", "At a charge of +1, HSE06 leaves a force of 0.7 eV/Å, net of any in the perfect cell, on an atom, so that state might gain up to some tenths of an eV by relaxing. At a charge of +1 a carrier has a wide orbital, which in so small a cell gains up to 0.11 eV too much by exchange with itself, so it may be bound that much less.", "No run was made at a negative charge, since the search stops where PBEsol shows no level of the defect's own for more electrons, so such a state isn't ruled out."]}, "run_times": {"this_property": ["Our DFT code, r²SCAN single point, 2 runs (8 atoms): 11 s (60 k-points) and 22 s (180 k-points) on 4 vCPUs (AMD EPYC).", "Our DFT code, r²SCAN single point with band energies (8 atoms, 128 k-points, bands at 172 k-points): 14 s on 16 vCPUs (AMD EPYC).", "Our DFT code, r²SCAN single point with band energies, 2 runs (8 atoms): 13 s (100 k-points, bands at 4 k-points) and 18 s (128 k-points, bands at 5 k-points) on 4 vCPUs (AMD EPYC).", "Our DFT code, HSE06 single point with band energies (8 atoms, 75 k-points, bands at 1 k-point): 82 s on 16 vCPUs (AMD EPYC).", "Our DFT code, r²SCAN DFPT permittivity and Born charges with their ground state (8 atoms, 45 k-points): 95 s on 16 vCPUs (AMD EPYC).", "Our DFT code, r²SCAN DFPT Γ-point phonons with their ground state (8 atoms, 45 k-points): 7.3 min on 16 vCPUs (AMD EPYC).", "pydefect, finite-size charge corrections, 7 runs: 2 to 3 s each on 4 vCPUs, summing to 16 s.", "Its runs, timed or not, include those on the perfect crystal, and the semilocal search for the defect's structures."]}}